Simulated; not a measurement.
{"formula": "Lu2(CN2)3", "space_group": "R32", "property": "dielectric response", "method": {"name": "r²SCAN perturbation theory, at 0 K", "program": "dft", "known_error": "In our tests against measurements, in r²SCAN, electronic permittivities of main-group and closed-shell compounds were typically 4% too high (65 crystals), and static ones under 20 were 4% off (85, mostly measured at room temperature)."}, "notes": ["The indices and the reflectance, at normal incidence, hold well below the gap and above the vibrations, and the polarisability is by Clausius and Mossotti's relation. A single permittivity is a mean over directions, and the single index and the reflectance follow from the mean electronic permittivity. The principal indices are listed lowest first, and the birefringence is their spread.", "Tensors have x along a and y in the plane of a and b, and a Born tensor is that of the atom at its site's listed position, with a row for each direction of the field.", "The listed frequencies are harmonic, at Γ and transverse, with each degenerate set given once. Stability away from Γ wasn't calculated.", "The static permittivity is for a cell that keeps its shape, so it leaves out any part from a piezoelectric strain.", "The remaining notes are on the crystal's structure and ground state.", "A real form can lie above another if it is made at high pressure or temperature. DFT can also misrank two forms, as r²SCAN puts rutile above anatase, and hcp Co above bcc.", "The gap in r²SCAN is typically 20 to 30% too narrow, by our tests."], "values": {"static_permittivity": 8.55, "electronic_permittivity": 3.65, "ionic_permittivity": 4.9, "refractive_index": 1.91, "principal_refractive_indices": [1.694, 1.694, 2.282], "birefringence": 0.588, "reflectance_below_the_gap": 0.098, "electronic_polarisability_Å3_per_formula_unit": 18.7, "static_permittivity_tensor": [[5.06, 0, 0], [0, 5.06, 0], [0, 0, 15.5]], "electronic_permittivity_tensor": [[2.87, 0, 0], [0, 2.87, 0], [0, 0, 5.21]], "born_charges_e": [{"site": "Lu", "mean": 3.99, "tensor": [[3.24, 0.28, 0], [-0.28, 3.24, 0], [0, 0, 5.49]]}, {"site": "C", "mean": 1.95, "tensor": [[0.13, 0, 0], [0, 0.98, 1.94], [0, 1.95, 4.74]]}, {"site": "N", "mean": -2.3, "tensor": [[-1.72, -0.21, -1.1], [-0.26, -1.0, 0.62], [-1.06, 0.7, -4.2]]}], "infrared_active_frequencies_cm-1": [64, 148, 172, 227, 261, 307, 317, 373, 459, 632, 636, 679, 1360, 2077, 2090], "permittivity_that_each_adds": [0.57, 0.04, 0.0, 0.6, 2.54, 0.4, 0.03, 0.22, 0.02, 0.05, 0.01, 0.07, 0.0, 0.05, 0.3], "other_optical_frequencies_cm-1": [97, 211, 341, 700, 1379], "highest_polar_longitudinal_frequency_cm-1": 2267}, "measured": ["Measured on Lu2(CN2)3 (R-3c): highest zone-centre phonon 2080 cm⁻¹ (infrared)."], "structure": {"cell": {"a": 6.223, "c": 14.921}, "sites": [["Lu", "6c", 0, 0, 0.173], ["C", "9d", 0.2865, 0, 0], ["N", "18f", 0.0059, 0.4287, 0.5915]], "relaxed_in": "r²SCAN", "starting_structure": "a calculated one from the Materials Project"}, "ground_state": {"method": "r²SCAN", "program": "dft", "energy_above_hull_meV_per_atom": 47, "magnetic_order": "none"}, "notes_on_the_results": {"notes": ["Of the 4.90 that the ions add to the mean permittivity, 2.54 comes from the vibration at 261 cm⁻¹ (kinetic energy 57% N, 24% Lu and 19% C), 0.60 from that at 227 cm⁻¹ (62% N, 20% C and 18% Lu) and 0.57 from that at 64 cm⁻¹ (74% N and 25% C). The polar vibrations' mean frequency, weighted by what each adds and taken over inverse squares, is 157 cm⁻¹.", "The lowest optical vibration's kinetic energy is 74% N and 25% C, and the highest one's 73% C and 27% N.", "The remaining notes are on the crystal's structure and ground state.", "The crystal lies 47 meV per atom above another structure of this formula, a measured one (COD 4306067) in space group R-3c."]}, "run_times": {"this_property": ["r²SCAN DFPT Γ-point phonons, permittivity and Born charges with their ground state (11 atoms, 4×4×4 k-mesh, further k-points of its own for the field's response): 28 s on 16 vCPUs (Intel Xeon)."]}}